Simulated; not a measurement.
{"formula": "K3CuH4", "space_group": "Pmmn", "property": "band gap", "method": {"name": "HSE06, without phonons or spin–orbit coupling, but for the values that name the coupling", "program": "dft", "known_error": "In our tests on 80 compounds of Cu or Ag, HSE06 missed the measured gap by 0.35 eV on average, and was usually too narrow."}, "notes": ["HSE06's band edges were sought on its k-mesh, at points where the ground state's bands lie at or near their edges, and where its own levels pointed to a narrower gap. So a place that symmetry doesn't fix is usually taken from those bands, and is only rough.", "Coordinates of k are in the reciprocal axes of the conventional cell."], "values": {"band_gap_eV": 3.43, "gap_type": "indirect", "valence_top_at": "Γ", "conduction_bottom_at": "near k = (0.3, 0.01, 0.5)", "least_direct_gap_eV": 3.47, "least_direct_gap_at": "near k = (0, 0, 0.2)", "band_gap_with_spin_orbit_eV": 3.42}, "structure": {"origin_choice": 2, "cell": {"a": 5.624, "b": 8.449, "c": 5.806}, "sites": [["K", "2a", 0.25, 0.25, 0.1358], ["K", "4e", 0.25, 0.0024, 0.6869], ["Cu", "2b", 0.25, 0.75, 0.2831], ["H", "4e", 0.25, 0.5812, 0.146], ["H", "4f", 0.521, 0.25, 0.5338]], "relaxed_in": "r²SCAN", "starting_structure": "a calculated one from the Alexandria database"}, "ground_state": {"method": "r²SCAN", "program": "dft", "energy_above_hull_meV_per_atom": 16, "band_gap_eV": 2.65, "magnetic_order": "none"}, "notes_on_the_results": {"notes": ["The gap with spin–orbit coupling is HSE06's, less the 0.01 eV that the coupling takes from the gap in r²SCAN on this structure."]}, "run_times": {"this_property": ["HSE06 single point with band energies (16 atoms, 32 k-points, bands at 5 k-points): 17 s on 16 vCPUs (Intel Xeon).", "r²SCAN+SOC single point with band energies (16 atoms, 36 k-points, with a search for the band edges over many further k-points): 17 s on 16 vCPUs (Intel Xeon).", "Together these used 9.1 vCPU-minutes.", "Of these, the runs added for a study of the band edges with spin–orbit coupling (methods run: r²SCAN+SOC) used 4.5 vCPU-minutes.", "A calculation may also rest on runs that weren't added for it."]}}